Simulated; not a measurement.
{"formula": "Ag10Si3S11", "space_group": "P-1", "property": "point defect", "of": {"defect": "P on S's site", "site": ["S", "2i", 0.285, 0.1564, 0.609]}, "method": {"name": "HSE06 supercell at one k-point, with the atoms held where r²SCAN left them after a search in PBEsol, and corrected for its size", "program": "VASP 6.6.1, with our DFT code for the band gap and the permittivities, and pydefect 0.10.1 for the correction"}, "notes": ["Charges from +1 to −1 were calculated, in a supercell of 96 atoms whose images lie 12.8 Å apart. There, at one mean-value k-point, away from Γ, VASP relaxed twelve defect structures with PBEsol, and then, with r²SCAN, the best at each charge that the defect held. A relaxation stops, often at its first step in the second functional, once it is predicted to gain under 4 meV more in the first or 8 meV in the second, and that gain is counted. One that runs out of steps may have up to 50 meV left. The size correction (after Kumagai and Oba) uses a static permittivity of 11.3 to 14.7 by axis. Of three sites it is on the one that is lowest at a charge of −1, by 0.03 and 0.12 eV in PBEsol. Its other charges were started only there, and on another site its levels may differ. Of the eleven sites that S has, only three were calculated.", "Only the nearest neighbours are listed, so longer bonds may be left out.", "The remaining notes are on the crystal's structure and ground state.", "r²SCAN puts Cu's and Ag's filled d levels too high, so such a compound's gap is typically 0.6 to 1.1 eV too narrow, and can close."], "caution": "Some of these results are doubtful; see the notes after them.", "structure": {"cell": {"a": 6.433, "b": 12.389, "c": 13.569, "alpha": 68.7, "beta": 80.06, "gamma": 79.15}, "sites": [["Ag", "2i", 0.0087, 0.2668, 0.3129], ["Ag", "2i", 0.0588, 0.687, 0.4706], ["Ag", "2i", 0.1143, 0.9625, 0.6534], ["Ag", "2i", 0.2051, 0.5852, 0.0357], ["Ag", "2i", 0.2349, 0.4007, 0.8316], ["Ag", "2i", 0.2864, 0.8375, 0.1225], ["Ag", "2i", 0.2851, 0.3615, 0.6297], ["Ag", "2i", 0.3278, 0.0234, 0.9009], ["Ag", "2i", 0.3916, 0.9674, 0.2989], ["Ag", "2i", 0.3367, 0.7308, 0.8108], ["Si", "2i", 0.1938, 0.1793, 0.0639], ["Si", "2i", 0.3024, 0.5137, 0.3021], ["Si", "2i", 0.4845, 0.2094, 0.4604], ["S", "2i", 0.0168, 0.5258, 0.6647], ["S", "2i", 0.0312, 0.3285, 0.1049], ["S", "2i", 0.1053, 0.0175, 0.1782], ["S", "2i", 0.1111, 0.2021, 0.911], ["S", "2i", 0.1945, 0.8639, 0.5141], ["S", "2i", 0.285, 0.1564, 0.609], ["S", "2i", 0.3232, 0.6796, 0.3084], ["S", "2i", 0.3954, 0.1718, 0.3365], ["S", "2i", 0.4704, 0.4962, 0.1577], ["S", "2i", 0.4705, 0.8186, 0.9456], ["S", "2i", 0.4819, 0.3963, 0.4295]], "relaxed_in": "r²SCAN", "starting_structure": "a calculated one from the Materials Project"}, "values": {"host_band_gap_eV": 2.01, "stable_charges": [0, -1], "further_charges_may_be_stable": true, "transition_levels": [{"charges": "0/-1", "above_valence_band_eV": null, "below_conduction_band_eV": null}]}, "ground_state": {"method": "r²SCAN", "program": "our DFT code", "energy_above_hull_meV_per_atom": 0, "magnetic_order": "none"}, "notes_on_the_results": {"notes": ["VASP then ran HSE06 on three of the defect's structures and on the perfect cell, with the atoms held. Those are the states that were stable in r²SCAN or might become so, and the hybrid hasn't tested any other charge. The valence-band top is the perfect cell's highest level, moved by r²SCAN's step from its k-point to the true top, and the gap of 2.0 eV is HSE06's by our DFT code.", "A carrier that is widely spread in r²SCAN isn't shown to be localised in the hybrid. In so small a cell its exchange with itself and the size correction then make its level too deep, so that isn't settled. In our tests such acceptors came out 0.15 to 0.35 eV deeper than measured.", "A charge of +1 isn't counted, since its last carriers may belong to the host, and stay near the defect only in so small a cell. But it may be a real state of the defect.", "As the Fermi level rises through the gap, the defect's charge seems to go from +1 to 0, then −1. (+1/0) isn't settled, and came out 0.04 eV above the valence-band top and 1.97 eV below the conduction-band bottom. (0/−1) isn't settled, and came out 0.62 eV above the valence-band top and 1.39 eV below the conduction-band bottom.", "Counting from the valence-band top, the study from r²SCAN's energies, in the same gap, has (0/−1) not settled.", "At a charge of −1, it has 1 Si at 2.20 Å and 4 Ag at 2.42 to 2.51 Å, where S had 1 Si at 2.15 Å and 4 Ag at 2.56 to 2.74 Å, and one Ag atom has moved 1.1 Å off its site. At a charge of 0, with one unpaired electron, it has 1 Si at 2.22 Å and 4 Ag at 2.42 to 2.57 Å, where S had 1 Si at 2.15 Å and 4 Ag at 2.56 to 2.74 Å, and one Ag atom has moved 1.1 Å off its site. At a charge of +1, it has 1 Si at 2.22 Å and 4 Ag at 2.39 to 2.57 Å, where S had 1 Si at 2.15 Å and 4 Ag at 2.56 to 2.74 Å, and one Ag atom has moved 1.1 Å off its site.", "At a charge of 0 the structure wasn't relaxed in the hybrid, and may spread the hole too far in so polar a crystal, so its level may be deeper.", "The remaining notes are on the crystal's structure and ground state.", "The crystal's relaxation moved far from the starting structure."], "on_the_method": {"known_error": "Only two deep acceptors' levels were checked, which were 0.06 and 0.13 eV deeper than measured."}}, "run_times": {"this_property": ["Our DFT code, r²SCAN single point (48 atoms, 12 k-points): 7 s on 16 vCPUs (AMD EPYC).", "Our DFT code, HSE06 single point with band energies (48 atoms, 6 k-points, bands at 1 k-point): 4.8 min on 32 vCPUs (Intel Xeon).", "Our DFT code, r²SCAN single point with band energies (48 atoms, 30 k-points, bands at 4 k-points): 61 s on 16 vCPUs (Intel Xeon).", "Our DFT code, r²SCAN DFPT Γ-point phonons, permittivity and Born charges with their ground state (48 atoms, 24 k-points, further k-points of its own for the field's response): 38 min on 16 vCPUs (Intel Xeon).", "Our DFT code, r²SCAN DFPT Γ-point phonons with their ground state (48 atoms, 72 k-points): 70 min on 16 vCPUs (Intel Xeon).", "pydefect, finite-size charge corrections, 23 runs: 2 to 5 s each on 4 vCPUs, summing to 62 s.", "Its runs, timed or not, include those on the perfect crystal, and the semilocal search for the defect's structures."]}}